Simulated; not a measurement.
{"formula": "Mo3Ga", "space_group": "Pm-3n", "property": "relaxed structure and ground state", "method": {"name": "vdW-DF2", "program": "VASP 6.6.1", "in_general": "The crystal is relaxed with density functional theory in VASP, a plane-wave PAW code, using vdW-DF2, a nonlocal van der Waals functional, with spin. DFT starts from a learned potential's guess (PET-MAD or PET-OMat) where that lies near the starting structure, and from the starting structure too where the guess goes far. A few collinear magnetic orders are tried wherever a moment survives, and the relaxation keeps the starting symmetry unless such an order lowers it. All this is at 0 K, for perfectly ordered crystals, without zero-point energy, spin–orbit coupling or a Hubbard U. VASP gives the energies, forces and stresses, and our own optimiser moves the atoms and the cell, with the stress corrected for the finite cutoff."}, "values": {"volume_Å3_per_atom": 16.33, "density_g_per_cm3": 9.09, "formation_energy_eV_per_atom": -0.022, "band_gap_eV": 0.0, "magnetic_order": "none"}, "structure": {"cell": {"a": 5.074}, "sites": [["Mo", "6c", 0.25, 0, 0.5], ["Ga", "2a", 0, 0, 0]], "relaxed_in": "vdW-DF2", "starting_structure": "a measured one from the Crystallography Open Database", "before_relaxation": {"space_group": "Pm-3n", "cell": {"a": 4.945}, "sites": [["Mo", "6c", 0.25, 0, 0.5], ["Ga", "2a", 0, 0, 0]]}}, "measured": ["Measured at 300 K: a = 4.945 Å (Routledge et al., Chemistry of Materials, 2021; COD 4003990). The relaxed volume is 8.0% larger."], "notes_on_the_results": {"notes": ["Relaxed Mo₃Ga: space group Pm-3n, 8 atoms in the primitive cell, 16.33 Å³ per atom, 9.09 g/cm³", "Neighbours: Mo has 10 Mo (2 at 2.54 and 8 at 3.11 Å) and 4 Ga at 2.84 Å. Ga has 12 Mo at 2.84 Å [icosahedron].", "Formation energy: −0.022 eV per atom, from bcc Mo (space group Im-3m) and α-Ga (space group Cmce).", "Magnetism: no moments. No lower state came from starting with parallel spins.", "Band gap (vdW-DF2): none, so it is a metal. The density of states at the Fermi level, averaged over about 0.1 eV, is 0.55 per eV per atom."]}, "run_times": {"this_calculation": ["VASP, vdW-DF2 single point, 4 runs (8 atoms): from 27 s (256 k-points, light settings) to 60 s (500 k-points) on 16 vCPUs (AMD EPYC), summing to 3.3 min.", "The learned potential PET-OMat, finite-difference Hessian to precondition DFT's relaxation (8 atoms): 8 s on 4 vCPUs (AMD EPYC).", "VASP, vdW-DF2 relaxation (8 atoms, 128 k-points, 3 steps): 92 s on 16 vCPUs (AMD EPYC).", "VASP, vdW-DF2 single point with band energies (8 atoms, 500 k-points, bands at 44 k-points): 92 s on 16 vCPUs (AMD EPYC).", "Together these used 1.7 vCPU-hours."]}}